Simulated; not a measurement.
{"formula": "Sc2MgTi", "space_group": "P4/mmm", "property": "magnetocrystalline anisotropy and orbital moments", "method": {"name": "r²SCAN with spin–orbit coupling, in the projected form, by second variation, summed by tetrahedra", "program": "dft", "known_error": "On 20 ferromagnetic metals in our tests, given their measured structures and orders, it had the measured easy direction for 16 and the anisotropy constant within a factor of two for 10, but another order can reverse its sign. r²SCAN has no unique form for spins that can tilt. On 60 random magnets with small cells, in the DFT code but with smearing, older PAW data and coarser k-meshes, the spin–orbit part in its multicollinear form, which we trust less, differed from the projected form's by a median of 21%, and had the other sign for 6. In the projected form, second variation came within 10% of self-consistent runs for 56 of the 58 of those that had both."}, "notes": ["In the calculated order, spins are opposed in all of the Ti–Ti pairs at 3.26 Å and in none at 4.61 Å. The real crystal's pattern can be another.", "The anisotropy is for 0 K, and includes the dipolar energy. We haven't tested the orbital moments against measurements."], "caution": "The crystal's structure or ground state is in some doubt; see the notes after the results.", "values": {"anisotropy_constant_MJ_per_m3": 0.017, "anisotropy_energy_meV_per_magnetic_atom": 0.0093, "easy_axis": "c", "direction_is_clear_of_the_k_point_error": true, "orbital_moments_μB": {"spins along c": {"Ti": -0.011}, "spins along a": {"Ti": -0.014}}}, "structure": {"cell": {"a": 3.258, "c": 8.449}, "sites": [["Sc", "2g", 0, 0, 0.2688], ["Mg", "1c", 0.5, 0.5, 0], ["Ti", "1d", 0.5, 0.5, 0.5]], "relaxed_in": "r²SCAN", "starting_structure": "a calculated one from the Alexandria database"}, "ground_state": {"method": "r²SCAN", "program": "dft", "energy_above_hull_meV_per_atom": 15, "magnetic_order": "antiferromagnetic"}, "notes_on_the_results": {"notes": ["Spin–orbit coupling is added to the collinear state by second variation. In r²SCAN the spin moments within atomic spheres are Mg ±0.04, Ti ±1.15 μB.", "The easy axis is c. Spins at right angles to it, along a, cost 0.0093 meV per magnetic atom more, so K = 0.0166 MJ/m³, to within about 0.0002 from the k-points and how they are summed.", "In meV per magnetic atom, the energy along a less that along c is made of +0.0018 from spin–orbit coupling in second variation with smearing, +0.0001 from removing the smearing and +0.0074 from the dipolar fields between the atoms (without a sample's shape). Half the change in each element's spin–orbit energy is Sc +0.0027, Mg +0.0001, Ti −0.0010. That splits what two elements cause together equally between them, and would add up to the first part if second order were exact.", "Orbital moments are means over a site's atoms, projected on orthogonalised (Löwdin) atomic orbitals, in second variation, and positive where parallel to the atom's spin.", "The dipolar part is summed over the spin density of the run without spin–orbit coupling. It leaves out each atom's field on itself, taking an atom to be all the points that lie nearest to it. With touching spheres as the atoms, it would be +0.0085 meV per magnetic atom, in place of +0.0074.", "In its projected form, r²SCAN sees the spin density only along the direction that is being tested, so a tilt of the spins away from that direction has no exchange field.", "The finest k-mesh has 1,728 points. The directions' energies are summed on it by tetrahedra, which have no smearing but converge more slowly with the k-mesh. The density, the spin and orbital moments and the elements' shares have a Gaussian smearing of 0.1 eV. The PAW data and the cutoff, of 396 eV, are the defaults of the DFT code.", "The remaining notes are on the crystal's structure and ground state.", "Only some starts reach its moments, and DFT often gives such a metal moments that the real one lacks, so this one's may not be real."]}, "run_times": {"this_property": ["r²SCAN single point (8 atoms, 216 k-points, spin-polarised): 24 s on 4 vCPUs (Intel Xeon).", "NumPy and SciPy, dipolar sum over the spin density: 6 s on 4 vCPUs (Intel Xeon).", "r²SCAN single point with force-theorem magnetic anisotropy, continued from the converged state (8 atoms, 216 k-points, 1,728-point k-mesh for the non-self-consistent bands, spin-polarised): 3.1 min on 4 vCPUs (Intel Xeon).", "Together these used 14 vCPU-minutes."]}}